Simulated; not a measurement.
{"formula": "BiB3O6", "space_group": "Pca2_1", "property": "point defect", "of": {"defect": "B vacancy", "site": ["B", "4a", 0.0016, 0.8245, 0.0808]}, "method": {"name": "HSE06 supercell at one k-point, with the atoms held where r²SCAN left them after a search in PBEsol, and corrected for its size", "program": "VASP 6.6.1, with our DFT code for the band gap and the permittivities, and pydefect 0.10.1 for the correction"}, "notes": ["At a charge of −1 or above, the vacancy's holes can bond the anions around it in many ways. So further starting structures brought those anions together, or moved one towards the empty site. The most promising new structures, if any, were also relaxed in r²SCAN, and count where it finds them clearly lower. A still lower one isn't ruled out.", "Only the nearest neighbours are listed, so longer bonds may be left out.", "In such a compound of Bi, HSE06's gap may be too wide as well as too narrow, and the levels' depths err with it.", "The remaining notes are on the crystal's structure and ground state.", "With spin–orbit coupling a gap in r²SCAN is usually too narrow, so it needn't be nearer the real one than the gap without."], "caution": "Some of these results are doubtful; see the notes after them.", "structure": {"cell": {"a": 18.464, "b": 4.461, "c": 4.288}, "sites": [["Bi", "4a", 0.1622, 0.1548, 0], ["B", "4a", 0.0016, 0.8245, 0.0808], ["B", "4a", 0.0723, 0.6717, 0.5529], ["B", "4a", 0.2128, 0.634, 0.5298], ["O", "4a", 0.0181, 0.8722, 0.7263], ["O", "4a", 0.0602, 0.3617, 0.628], ["O", "4a", 0.0679, 0.7365, 0.2231], ["O", "4a", 0.1458, 0.7572, 0.6621], ["O", "4a", 0.2116, 0.3093, 0.5374], ["O", "4a", 0.2244, 0.7466, 0.2114]], "relaxed_in": "r²SCAN", "starting_structure": "a calculated one from the Materials Project"}, "values": {"host_band_gap_eV": 5.37, "stable_charges": [3, 1, -1, -3], "transition_levels": [{"charges": "+3/+1", "above_valence_band_eV": 0.79, "below_conduction_band_eV": 4.58}, {"charges": "+1/-1", "above_valence_band_eV": 1.39, "below_conduction_band_eV": 3.98}, {"charges": "-1/-3", "above_valence_band_eV": 1.62, "below_conduction_band_eV": 3.75}]}, "ground_state": {"method": "r²SCAN", "program": "our DFT code", "energy_above_hull_meV_per_atom": 0, "magnetic_order": "none"}, "notes_on_the_results": {"notes": ["Charges from +3 to −3 were calculated, in a supercell of 160 atoms whose images lie 8.9 Å apart. There, at one mean-value k-point, away from Γ, VASP relaxed 54 defect structures with PBEsol, and then, with r²SCAN, the best at each charge that the defect held. A relaxation stops, often at its first step in the second functional, once it is predicted to gain under 4 meV more in the first or 8 meV in the second, and that gain is counted. One that runs out of steps may have up to 50 meV left. The size correction (after Kumagai and Oba) uses a static permittivity of 16 to 27 by axis. Of three sites it is on the one that is lowest at a charge of −3, by 0.98 and 1.08 eV in PBEsol. Its other charges were started only there, and on another site its levels may differ.", "VASP then ran HSE06 on seven of the defect's structures and on the perfect cell, with the atoms held. Those are the states that were stable in r²SCAN or might become so, and the hybrid hasn't tested any other charge. The valence-band top is the perfect cell's highest level, moved by r²SCAN's step from its k-point to the true top, and the gap of 5.4 eV is HSE06's by our DFT code. These values leave out spin–orbit coupling, which narrows the ground state's gap by 1.05 eV.", "As the Fermi level rises through the gap, the defect's charge goes from +3 to +1, then −1, then −3. (+3/+1) lies 0.79 eV above the valence-band top and 4.58 eV below the conduction-band bottom. It takes more than one electron at once (negative U), and there the charge +2 lies 0.25 eV higher. (+1/−1) lies 1.39 eV above the valence-band top and 3.98 eV below the conduction-band bottom. It takes more than one electron at once (negative U), and there the charge 0 lies 0.13 eV higher. (−1/−3) lies 1.62 eV above the valence-band top and 3.75 eV below the conduction-band bottom. It takes more than one electron at once (negative U), and there the charge −2 lies 0.23 eV higher.", "Counting from the valence-band top, the study from r²SCAN's energies, in the same gap, has (+3/+1) at 0.80 eV; (+1/0) at 1.33 eV; (0/−1) at 1.36 eV; (−1/−3) at 1.60 eV.", "At a charge of −3, its 4 nearest O (at first 1.42 to 1.56 Å away) move about 0.2 Å outwards. At a charge of −1, its 4 nearest O (at first 1.42 to 1.56 Å away) move by up to 0.2 Å outwards and 0.2 Å inwards, and two O have formed a bond of 1.49 Å. At a charge of +1, one O atom nearby moves 1.1 Å towards the site, and then has 2 O at 1.41 to 1.48 Å. At a charge of +3, one O atom nearby moves 1.1 Å towards the site, and then has 2 O at 1.34 to 1.49 Å, while one other O atom moves 1.0 Å towards the site, and 4 atoms have between them formed 3 O–O bonds of 1.34 to 1.49 Å.", "At a charge of 0, HSE06 leaves a force of 1.3 eV/Å, net of any in the perfect cell, on an atom of a localised state that misses being stable by 0.13 eV, so that state might gain up to some tenths of an eV by relaxing.", "The remaining notes are on the crystal's structure and ground state.", "Without spin–orbit coupling, a wide gap in r²SCAN of an oxide of Bi is typically within about 10% of the measured edge of absorption."], "on_the_method": {"known_error": "This sort of defect wasn't checked systematically, but donors' levels deeper than 0.1 eV were 0.3 eV from measured ones on average, and anion vacancies' 0.5 eV."}}, "run_times": {"this_property": ["Our DFT code, r²SCAN single point (40 atoms, 30 k-points): 19 s on 4 vCPUs (AMD EPYC).", "Our DFT code, HSE06 single point with band energies (40 atoms, 18 k-points, bands at 5 k-points): 3.0 min on 16 vCPUs (AMD EPYC).", "Our DFT code, r²SCAN single point with band energies (40 atoms, 50 k-points, bands at 4 k-points): 15 s on 16 vCPUs (AMD EPYC).", "Our DFT code, r²SCAN DFPT Γ-point phonons, permittivity and Born charges with their ground state (40 atoms, 30 k-points, further k-points of its own for the field's response): 2.3 min on 16 vCPUs (AMD EPYC).", "pydefect, finite-size charge corrections, 68 runs: 2 to 5 s each on 4 vCPUs, summing to 3.4 min.", "Its runs, timed or not, include those on the perfect crystal, and the semilocal search for the defect's structures."]}}